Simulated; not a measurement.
{"formula": "ZrAl3", "space_group": "I4/mmm", "property": "a calculation that gave no result", "of": "relaxed structure and ground state", "method": {"name": "AM05", "program": "VASP 6.6.1", "in_general": "The crystal is relaxed with density functional theory in VASP, a plane-wave PAW code, using AM05, a GGA functional, with spin. DFT starts from a learned potential's guess (PET-MAD or PET-OMat) where that lies near the starting structure, and from the starting structure too where the guess goes far. A few collinear magnetic orders are tried wherever a moment survives, and the relaxation keeps the starting symmetry unless such an order lowers it. All this is at 0 K, for perfectly ordered crystals, without zero-point energy, spin–orbit coupling, a Hubbard U or long-range dispersion forces. VASP gives the energies, forces and stresses, and our own optimiser moves the atoms and the cell, with the stress corrected for the finite cutoff."}, "notes": ["Its times may leave out other runs that it had begun."], "structure": {"relaxed_in": null, "starting_structure": "a measured one from the Crystallography Open Database", "before_relaxation": {"space_group": "I4/mmm", "cell": {"a": 3.999, "c": 17.283}, "sites": [["Zr", "4e", 0, 0, 0.1189], ["Al", "4c", 0, 0.5, 0], ["Al", "4d", 0, 0.5, 0.25], ["Al", "4e", 0, 0, 0.375]]}}, "notes_on_the_results": {"notes": ["The electrons did not reach self-consistency."]}, "run_times": {"this_calculation": ["VASP, AM05 single point (8 atoms, 75 k-points, spin-polarised, light settings): 38 s on 16 vCPUs (AMD EPYC).", "The learned potential PET-OMat, finite-difference Hessian to precondition DFT's relaxation (8 atoms): 12 s on 4 vCPUs (Intel Xeon).", "VASP, AM05 relaxation, with its SCF unconverged, 2 runs (8 atoms, 144 k-points): 43 to 53 s each on 16 vCPUs (AMD EPYC).", "VASP, check of an input that wasn't run, unfinished: 2 s on 16 vCPUs (Intel Xeon).", "Together these used 37 vCPU-minutes."]}}